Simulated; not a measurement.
{"formula": "NiPd14Te", "space_group": "Amm2", "property": "electric field gradients and quadrupole couplings", "method": {"name": "r²SCAN", "program": "our DFT code", "known_error": "In our tests on 74 crystals, none a known magnet or with a U, 83 quadrupole couplings lay typically 10% from the measured ones, but small ones can be far off, and in four salts with nearly degenerate d orbitals Fe's Mössbauer splittings were mostly 1.6 to 3 times too large."}, "notes": ["The gradients are for atoms at rest. Vzz is the tensor's principal value of largest size. A coupling is the size of eQVzz/h, for the isotope's tabulated quadrupole moment Q (Stone, IAEA, INDC(NDS)-0833, 2021). A site's number counts its element's sites in the structure's order.", "Spin–orbit coupling is left out, which can move the gradients at and beside Te. In our tests it moved some heavy elements' by next to nothing, and Bi's in Bi₂Se₃ by over half.", "The gradient at Ni is less sure than the known error says. In our repeats of gradients over 0.3 × 10²¹ V/m² that passed our other checks, our DFT code's and VASP's sizes differed by over a quarter at 17 of 48 sites of Ni and 12 of 44 of Ir, against 4% of all others.", "The gradients are those of the magnetic state, whose order, uneven filling of the orbitals or slight distortion can give a site a gradient or an asymmetry that the structure's symmetry forbids. Where it makes a site's atoms differ, the largest is given. An NQR line leaves out the hyperfine field of that order, which would split it.", "The remaining notes are on the crystal's structure and ground state.", "r²SCAN can give a metal moments that are too large, or that the real one lacks, and can choose the wrong order."], "caution": "Some of these results are doubtful; see the notes after them.", "structure": {"cell": {"a": 9.083, "b": 5.602, "c": 9.504}, "sites": [["Ni", "2a", 0, 0, 0], ["Pd", "2b", 0.5, 0, 0.1493], ["Pd", "2b", 0.5, 0, 0.6518], ["Pd", "4c", 0.2499, 0, 0.826], ["Pd", "4c", 0.2558, 0, 0.3227], ["Pd", "4d", 0, 0.2485, 0.2569], ["Pd", "4e", 0.5, 0.2496, 0.9019], ["Pd", "8f", 0.2441, 0.248, 0.0737], ["Te", "2a", 0, 0, 0.504]], "relaxed_in": "r²SCAN", "starting_structure": "a calculated one from the Alexandria database"}, "values": {"sites": {"Ni": {"Vzz_1e21_V_per_m2": 4.17, "asymmetry": 0.94, "Vzz_axis": "along a", "isotope": "61Ni", "quadrupole_coupling_size_MHz": 16.3, "highest_NQR_line_MHz": 9.28}, "Pd1": {"Vzz_1e21_V_per_m2": -1.17, "asymmetry": 0.88, "isotope": "105Pd", "quadrupole_coupling_size_MHz": 18.6, "highest_NQR_line_MHz": 5.02}, "Pd2": {"Vzz_1e21_V_per_m2": -1.23, "asymmetry": 0.77, "isotope": "105Pd", "quadrupole_coupling_size_MHz": 19.7, "highest_NQR_line_MHz": 5.42}, "Pd3": {"Vzz_1e21_V_per_m2": 0.55, "asymmetry": 0.48, "isotope": "105Pd", "quadrupole_coupling_size_MHz": 8.71, "highest_NQR_line_MHz": 2.51}, "Pd4": {"Vzz_1e21_V_per_m2": 0.86, "asymmetry": 0.39, "isotope": "105Pd", "quadrupole_coupling_size_MHz": 13.8, "highest_NQR_line_MHz": 4.03}, "Pd5": {"Vzz_1e21_V_per_m2": 7.19, "asymmetry": 0.31, "isotope": "105Pd", "quadrupole_coupling_size_MHz": 115, "highest_NQR_line_MHz": 33.8}, "Pd6": {"Vzz_1e21_V_per_m2": -0.75, "asymmetry": 0.84, "isotope": "105Pd", "quadrupole_coupling_size_MHz": 11.9, "highest_NQR_line_MHz": 3.24}, "Pd7": {"Vzz_1e21_V_per_m2": 3.34, "asymmetry": 0.25, "isotope": "105Pd", "quadrupole_coupling_size_MHz": 53.4, "highest_NQR_line_MHz": 15.8}, "Te": {"Vzz_1e21_V_per_m2": -2.87, "asymmetry": 0.13}}}, "ground_state": {"method": "r²SCAN", "program": "our DFT code", "energy_above_hull_meV_per_atom": 49, "magnetic_order": "ferromagnetic"}, "notes_on_the_results": {"notes": ["By Löwdin's projections, Ni's d orbitals hold 8.74 electrons, and dxy + dx²−y² − (dxz + dyz)/2 − dz² is +0.19, with z along the axis of Vzz. These counts move charge from anions to cations, so they compare only between sites with like neighbours, and to about 0.03 electron. A positive imbalance makes Vzz more positive, but uneven p orbitals, which aren't counted, often outweigh it.", "The gradient at Pd1, Pd2, Pd3, Pd4, Pd5, Pd6 and Pd7 is what is left of large parts that cancel. In our repeats of gradients over 0.3 × 10²¹ V/m² that passed our other checks, our DFT code's and VASP's sizes differed by over a quarter at 3 of 36 sites of Pd and 12 of 55 of Pt.", "At Pd1, Pd2, Pd3, Pd4, Pd5, Pd6, Pd7 and Te, a coarser mesh of k-points may change the gradient by up to a quarter, or by 0.04 × 10²¹ V/m² where it is small.", "Where the asymmetry is near 1, Vzz's sign and axis say little."]}, "run_times": {"this_property": ["Our DFT code, r²SCAN single point with electric field gradients, 2 runs (16 atoms, spin-polarised): 4.4 min (864 k-points) and 7.5 min (360 k-points) on 16 vCPUs.", "Our DFT code, r²SCAN single point (16 atoms, 960 k-points, spin-polarised): 7.2 min on 16 vCPUs (AMD EPYC).", "Together these used 5.1 vCPU-hours."]}}